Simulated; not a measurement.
{"formula": "CaTiO3", "space_group": "Pm-3m", "property": "core-level shift in X-ray photoemission", "of": {"line": "Ti 2p", "reference": "titanium, in space group 194"}, "method": {"name": "r²SCAN without spin–orbit coupling, with a core electron taken out of one atom in a supercell of 80 atoms, and the valence electrons relaxed (ΔSCF). Our own script subtracts the reference crystal's result", "program": "VASP 6.6.1, with our DFT code and pydefect 0.10.1 for a charged supercell's images", "known_error": "In our tests on 16 lines of oxides with a gap, 11 shifts were 0.4 to 1.5 eV above the measured ones, by 1.1 on average, and the others, which were Ti's and those of the narrow-gap Bi₂O₂Se, were up to 0.8 below them."}, "notes": ["The hole leaves the supercell charged. The screening part includes a correction of +0.38 eV for its periodic images, with the electrons' permittivity of 5.6 that our DFT code gives in r²SCAN.", "Counted from the valence band's top, as the known error's measurements of such crystals are too, a shift tells as much of that top as of the atom's charge. Counted from the Fermi level, as most spectra are, the line would lie higher by up to that top's real distance from the conduction band. The top is r²SCAN's, whose error differs between kinds of state, so a small shift between two crystals with unlike tops may be the functional's.", "A positive shift is a higher binding energy than the reference's. The initial-state part is from the level's depth in the ground state, and the screening part is positive where the hole is screened less well than in the reference. Satellites, vibrations and surfaces are left out.", "The level's depth is from the crystal's own cell, and the screening part from two runs of the supercell with the same settings, with the hole and without. There the hole's atom is a species of its own, and the others may have softer PAW files.", "The reference was calculated at its measured structure.", "The remaining notes are on the crystal's structure and ground state.", "The gap in r²SCAN is typically 20 to 30% too narrow, by our tests."], "structure": {"cell": {"a": 3.852}, "sites": [["Ca", "1a", 0, 0, 0], ["Ti", "1b", 0.5, 0.5, 0.5], ["O", "3c", 0, 0.5, 0.5]], "relaxed_in": "r²SCAN", "starting_structure": "a calculated one from the Materials Project"}, "values": {"binding_energy_from_the_valence_band_top_eV": 455.36, "binding_energy_shift_eV": 1.56, "initial_state_part_eV": -0.34, "screening_part_eV": 1.9, "counted_from": "the valence band's top", "reference_counted_from": "the Fermi level"}, "ground_state": {"method": "r²SCAN", "program": "our DFT code", "energy_above_hull_meV_per_atom": 66, "magnetic_order": "none"}, "notes_on_the_results": {"notes": ["The remaining notes are on the crystal's structure and ground state.", "The crystal lies 66 meV per atom above another structure of this formula, a measured one (COD 1567488) in space group Pnma."]}, "run_times": {"this_property": ["Our DFT code, r²SCAN DFPT permittivity and Born charges with their ground state (5 atoms, 500 k-points, 500-point k-mesh for the density and further k-points of its own for the field's response): 9 s on 4 vCPUs (AMD EPYC).", "pydefect, image-charge correction: 3 s on 4 vCPUs (Intel Xeon).", "Its runs, timed or not, include those on its reference."]}}